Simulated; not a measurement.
{"formula": "KAuS5", "space_group": "Ibam", "property": "Mössbauer parameters", "of": {"nucleus": "197Au"}, "method": {"name": "r²SCAN", "program": "dft", "known_error": "Those of linear gold(I) were 11 to 38% too small, and those of square-planar gold(III) up to 1.9 mm/s off, most of all where the measured one is near zero."}, "notes": ["Spin–orbit coupling is left out, which can move the gradients at and beside Au. In our tests it moved some heavy elements' by next to nothing, and Bi's in Bi₂Se₃ by over half.", "The line was fitted to shifts from −1.47 to +2.45 mm/s, so one outside that range may be further off.", "The remaining notes are on the crystal's structure and ground state.", "The gap in r²SCAN is typically 20 to 30% too narrow, by our tests."], "values": {"sites": {"Au": {"isomer_shift_mm_per_s": null, "quadrupole_splitting_mm_per_s": -5.21, "Vzz_1e21_V_per_m2": -48.9, "asymmetry": 0.14, "Vzz_axis": "towards a neighbouring S"}}}, "structure": {"cell": {"a": 8.463, "b": 10.869, "c": 15.601}, "sites": [["K", "4a", 0, 0, 0.25], ["K", "4d", 0.5, 0, 0], ["Au", "8g", 0, 0.3633, 0.25], ["S", "8j", 0.0669, 0.161, 0], ["S", "16k", 0.2006, 0.3608, 0.1493], ["S", "16k", 0.2086, 0.1795, 0.1072]], "relaxed_in": "r²SCAN", "starting_structure": "a measured one from the Crystallography Open Database"}, "ground_state": {"method": "r²SCAN", "program": "dft", "energy_above_hull_meV_per_atom": 0, "magnetic_order": "none"}, "notes_on_the_results": {"notes": ["The parameters are for atoms at rest. Velocities are for the γ ray of 77.3 keV. The splitting has the sign of eQVzz, for the ground level's tabulated quadrupole moment Q of +547 mb (Stone, IAEA, INDC(NDS)-0833, 2021).", "At Au the isomer shift comes out as +3.01 mm/s.", "By Löwdin's projections in the DFT code, Au's d orbitals hold 9.66 electrons, and dxy + dx²−y² − (dxz + dyz)/2 − dz² is +0.26, with z along the axis of Vzz. These counts move charge from anions to cations, so they compare only between sites with like neighbours, and to about 0.03 electron. A positive imbalance makes Vzz more positive, but uneven p orbitals, which aren't counted, often outweigh it.", "The isomer shift is against a source in Pt, from the density at the nucleus by a straight line that is fitted to the measured shifts of 12 sites. It misses those by nearly a fifth of their range, so the shift isn't given as a value."]}, "run_times": {"this_property": ["r²SCAN single point with electric field gradients (28 atoms, 72 k-points): 73 s on 4 vCPUs (Intel Xeon).", "r²SCAN single point (28 atoms, 72 k-points): 20 s on 16 vCPUs (AMD EPYC).", "Together these used 10 vCPU-minutes."]}}